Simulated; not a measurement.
{"material": "amorphous SiO₂/largely crystalline HfO₂ with an oxide layer of 50% Ce and 50% Zr", "family": "dipole layers between amorphous silica and largely crystalline hafnia", "design": {"dopant": "Ce", "codopant": "Zr", "share": 50}, "added_cations_1e14_per_cm2": {"Ce": 3.63, "Zr": 3.63}, "method": "Learned potentials made this structure. NEP89 quenched the two films, and PET-MAD relaxed them, and then, with every mass set to 25 u, melted the middle of the stack at 5000 K, held it at 3200 K for 4.5 ps, cooled it to 1400 K in 9 ps and then to 100 K, and relaxed it. r²SCAN at 500 eV (PAW, Γ point, dipole correction) then relaxed it for up to 12 steps, towards 0.12 eV/Å. Atoms tagged 0 stayed where the potentials put them, and those tagged 2 moved as one body. The undoped stacks' and crystalline oxides' values were calculated beforehand in the DFT code, with the same PAW files. A threshold shift is the vacuum step of a blank, which is the same stack with a layer of HfO₂, less this stack's.", "check_against_measurements": "This method missed its check: for six elements, differences between mean shifts were 0.32 V off, where 0.25 was allowed and predicting no change gives 0.44. That supports a large change's direction, and not its size. The other quantities are unchecked. No measured shift was compared for Ce. No measured shift was compared for Zr.", "limits": "There is no silicon channel, gate metal or fixed charge, and the layer was put at the interface by hand. The potentials have no explicit long-range electrostatics. PET-MAD's energies favour large dipoles more than r²SCAN's do, so it probably exaggerates differences between layers. The slab's free faces can set its gap. The melt's height is fixed by an assumed volume for each oxide, which the added thickness mostly repeats.", "note": "This is one small glass. Its step scatters from glass to glass by 0.6 to 1.2 V, depending on the layer, so only the mean of many is a prediction. A state's shares are as the DFT code divides it among the atoms, and another division would give other shares.", "zero_of_the_shifts": "The blank only adds HfO₂ to HfO₂, which should shift nothing, yet its vacuum step lies 0.26 ± 0.05 V from that of the stack with no layer, for an unknown cause. So the zero of these shifts is unsure by about that much, and those from the blank were mostly more negative than the measured ones.", "threshold_shift_of_all_cells_V": {"mean": -0.404, "standard_error": 0.06, "cells": 124, "mean_from_the_stack_with_no_layer": -0.144}, "r2SCAN": {"vacuum_step_hafnia_less_silica_eV": -0.722, "slab_gap_eV": 1.394, "highest_filled_state_shares": {"Si": 0.0, "O": 0.95, "Hf": 0.04, "Zr": 0.0, "Ce": 0.0}, "lowest_empty_state_shares": {"Si": 0.0, "O": 0.05, "Hf": 0.0, "Zr": 0.0, "Ce": 0.95}, "threshold_shift_V": -0.674, "largest_force_left_eV_per_angstrom": 0.092, "dopants": {"Ce": {"effective_coordination_number": 5.5, "oxygen_bond_angstrom": 2.254, "share_of_its_oxygens_on_Si": 0.36, "share_of_its_oxygens_on_Hf": 0.55}, "Zr": {"effective_coordination_number": 5.84, "oxygen_bond_angstrom": 2.122, "share_of_its_oxygens_on_Si": 0.16, "share_of_its_oxygens_on_Hf": 0.63}}, "Si_O_Si_bridges": 43, "oxygens_on_one_Si": 10, "O_O_bonds": 0}, "structure_from_the_learned_potentials": {"cell_angstrom": [10.5, 10.5, 29.0], "elements": "Si O O Si O O O O O O O O O O Si O O O O Si O Si O Si O O O Si O O Si O Si Si O O O O O Si O O Si Si Si Si Si O O O O O O Si Si O O O Si Si Si Si O O O O O O Si Si O O O O Hf O O Hf Hf O O Hf O O O O O Hf Hf O O Hf Hf O O Hf O O O O O Hf O O O Hf Hf Hf O O Hf O O O Hf O O O O O O O O Hf O Hf Hf Hf Hf O O O O O O O O Hf Hf Hf Hf O O O O Zr O Zr Ce O O O Zr O Ce O O O Ce O Zr O O O Ce O O O", "tags": "100111110011010010000000101011011001100100010100000110010011110011111001221221222221111112221121211121212221121212221122112211212111221212221111111111111111111111111111", "positions_angstrom": [[5.436, 5.335, 9.943], [6.033, 1.217, 6.371], [3.886, 8.082, 8.686], [3.28, 5.249, 11.874], [9.604, 5.099, 12.129], [10.48, 7.482, 11.622], [10.189, 0.892, 9.491], [6.472, 4.27, 10.564], [4.447, 2.524, 8.097], [1.002, 2.716, 5.334], [3.162, 4.064, 12.951], [0.558, 2.848, 11.119], [8.086, 0.843, 8.056], [1.755, 7.878, 9.967], [3.244, 1.565, 8.627], [6.092, 9.52, 7.903], [1.706, 5.58, 11.657], [9.304, 9.105, 8.105], [6.905, 5.936, 6.099], [1.547, 9.244, 5.938], [5.449, 5.414, 8.35], [9.769, 4.477, 8.566], [0.288, 3.91, 7.466], [2.596, 6.413, 6.06], [6.564, 0.436, 12.202], [10.462, 9.365, 5.658], [8.389, 9.958, 10.535], [6.982, 0.121, 7.073], [2.606, 3.185, 15.314], [3.91, 4.964, 10.417], [2.14, 1.703, 5.948], [3.308, 1.322, 17.652], [5.79, 6.955, 12.263], [4.805, 9.402, 8.874], [7.857, 9.764, 6.004], [9.078, 3.283, 9.386], [0.042, 8.777, 14.233], [8.753, 5.523, 7.876], [1.642, 5.239, 5.462], [2.594, 0.668, 11.537], [5.622, 3.816, 6.198], [9.032, 7.354, 6.042], [8.516, 5.862, 6.312], [8.158, 0.324, 11.918], [4.952, 2.414, 6.546], [9.923, 10.277, 14.575], [9.152, 8.893, 6.47], [4.192, 6.049, 6.041], [2.104, 0.169, 5.396], [2.278, 7.878, 5.356], [9.487, 4.816, 5.451], [2.847, 1.596, 10.199], [9.476, 10.202, 16.104], [5.515, 5.344, 6.714], [2.284, 7.912, 8.438], [5.5, 9.518, 10.291], [2.138, 6.531, 7.616], [2.01, 1.713, 7.585], [8.988, 10.392, 9.056], [1.384, 8.393, 11.498], [0.17, 5.884, 11.18], [9.833, 2.223, 10.353], [3.814, 0.082, 8.464], [1.738, 9.137, 7.541], [0.021, 5.453, 9.645], [8.853, 10.397, 13.302], [5.799, 6.776, 10.634], [3.937, 10.432, 12.055], [5.402, 9.857, 11.846], [0.465, 4.179, 5.876], [3.65, 2.209, 5.599], [2.223, 8.062, 12.854], [7.048, 10.128, 23.6], [1.8, 3.116, 23.617], [7.216, 8.332, 19.495], [1.8, 10.121, 23.605], [4.243, 6.613, 23.666], [1.918, 8.342, 19.496], [5.672, 3.117, 22.126], [9.487, 3.12, 23.663], [7.047, 3.124, 23.593], [0.427, 10.122, 22.133], [9.489, 6.624, 23.657], [0.548, 4.898, 14.353], [8.358, 6.486, 16.04], [5.859, 10.07, 20.002], [2.244, 9.959, 15.545], [2.03, 1.331, 19.538], [9.62, 6.838, 17.71], [1.8, 6.624, 23.616], [4.243, 3.111, 23.661], [0.429, 3.123, 22.142], [1.985, 4.946, 19.53], [2.934, 6.182, 15.352], [9.812, 4.871, 21.848], [4.601, 10.12, 18.37], [1.836, 8.369, 21.654], [0.634, 10.14, 19.982], [8.7, 1.46, 18.023], [0.651, 3.079, 19.875], [7.084, 8.371, 21.648], [9.709, 10.091, 18.165], [9.811, 8.373, 21.842], [8.479, 6.525, 19.414], [1.839, 4.874, 21.66], [8.342, 8.372, 23.23], [3.092, 1.364, 23.239], [7.305, 1.402, 19.548], [0.434, 3.094, 16.504], [7.086, 4.879, 21.644], [9.842, 3.087, 18.264], [4.243, 10.114, 23.664], [8.362, 10.12, 19.732], [9.489, 10.122, 23.656], [8.339, 1.372, 23.228], [7.083, 1.372, 21.642], [5.797, 3.828, 13.589], [5.983, 6.649, 19.986], [9.811, 1.375, 21.844], [4.556, 1.365, 21.842], [5.822, 8.508, 17.962], [2.275, 1.572, 12.798], [4.561, 4.868, 21.851], [3.092, 8.363, 23.239], [5.558, 5.925, 15.663], [7.285, 4.878, 19.564], [8.339, 4.871, 23.231], [1.744, 1.399, 16.121], [5.673, 10.117, 22.131], [3.099, 4.697, 17.638], [0.484, 6.8, 15.964], [8.463, 8.478, 17.867], [1.836, 1.376, 21.654], [4.56, 8.365, 21.848], [3.179, 10.149, 19.773], [7.049, 6.623, 23.61], [0.497, 5.126, 18.064], [0.43, 6.622, 22.139], [5.678, 6.618, 22.136], [3.095, 4.865, 23.244], [1.465, 4.891, 16.22], [5.327, 3.351, 16.137], [0.784, 1.08, 17.911], [3.163, 3.092, 19.623], [0.357, 1.141, 14.51], [7.039, 4.652, 16.1], [5.678, 8.512, 12.691], [4.666, 3.056, 18.177], [4.524, 6.709, 17.709], [5.902, 4.858, 18.061], [5.878, 3.112, 19.944], [3.257, 8.541, 17.787], [1.873, 8.144, 14.884], [4.37, 6.199, 12.706], [9.342, 6.393, 14.198], [8.419, 3.174, 19.854], [1.43, 10.023, 11.325], [0.473, 8.374, 18.079], [7.431, 3.995, 12.444], [7.118, 6.298, 12.9], [4.253, 4.493, 14.74], [0.78, 6.638, 20.083], [3.19, 6.595, 19.478], [8.678, 1.851, 11.526], [1.023, 3.142, 13.235], [8.424, 4.47, 17.659], [8.298, 4.344, 14.499], [5.829, 1.304, 18.104]]}, "structure_after_r2SCAN": {"cell_angstrom": [10.5, 10.5, 29.0], "elements": "Si O O Si O O O O O O O O O O Si O O O O Si O Si O Si O O O Si O O Si O Si Si O O O O O Si O O Si Si Si Si Si O O O O O O Si Si O O O Si Si Si Si O O O O O O Si Si O O O O Hf O O Hf Hf O O Hf O O O O O Hf Hf O O Hf Hf O O Hf O O O O O Hf O O O Hf Hf Hf O O Hf O O O Hf O O O O O O O O Hf O Hf Hf Hf Hf O O O O O O O O Hf Hf Hf Hf O O O O Zr O Zr Ce O O O Zr O Ce O O O Ce O Zr O O O Ce O O O", "tags": "100111110011010010000000101011011001100100010100000110010011110011111001221221222221111112221121211121212221121212221122112211212111221212221111111111111111111111111111", "positions_angstrom": [[5.33, 5.362, 9.934], [6.033, 1.217, 6.371], [3.886, 8.082, 8.686], [3.148, 5.286, 11.787], [9.424, 5.182, 12.001], [10.388, 7.552, 11.528], [10.167, 0.888, 9.487], [6.252, 4.224, 10.609], [4.447, 2.524, 8.097], [1.002, 2.716, 5.334], [3.081, 4.033, 12.788], [0.496, 2.915, 11.024], [8.086, 0.843, 8.056], [1.762, 7.888, 9.969], [3.244, 1.565, 8.627], [6.092, 9.52, 7.903], [1.574, 5.62, 11.655], [9.304, 9.105, 8.105], [6.905, 5.936, 6.099], [1.547, 9.244, 5.938], [5.449, 5.414, 8.35], [9.769, 4.477, 8.566], [0.288, 3.91, 7.466], [2.596, 6.413, 6.06], [6.465, 0.504, 12.125], [10.462, 9.365, 5.658], [8.3, 9.961, 10.471], [6.982, 0.121, 7.073], [2.302, 3.215, 15.132], [3.762, 5.091, 10.314], [2.14, 1.703, 5.948], [2.939, 1.337, 17.465], [5.678, 6.982, 12.262], [4.805, 9.402, 8.874], [7.857, 9.764, 6.004], [9.012, 3.29, 9.348], [-0.131, 8.711, 14.189], [8.753, 5.523, 7.876], [1.642, 5.239, 5.462], [2.515, 0.7, 11.524], [5.622, 3.816, 6.198], [9.032, 7.354, 6.042], [8.516, 5.862, 6.312], [8.05, 0.328, 11.832], [4.952, 2.414, 6.546], [9.717, 10.215, 14.454], [9.152, 8.893, 6.47], [4.192, 6.049, 6.041], [2.104, 0.169, 5.396], [2.278, 7.878, 5.356], [9.487, 4.816, 5.451], [2.817, 1.618, 10.191], [9.161, 10.174, 15.934], [5.515, 5.344, 6.714], [2.284, 7.912, 8.438], [5.444, 9.503, 10.311], [2.138, 6.531, 7.616], [2.01, 1.713, 7.585], [8.974, 10.387, 9.038], [1.32, 8.421, 11.474], [0.06, 5.949, 11.134], [9.778, 2.23, 10.306], [3.814, 0.082, 8.464], [1.738, 9.137, 7.541], [0.02, 5.472, 9.607], [8.671, 10.264, 13.18], [5.75, 6.779, 10.639], [3.86, 10.482, 12.07], [5.309, 9.891, 11.846], [0.465, 4.179, 5.876], [3.65, 2.209, 5.599], [2.102, 8.085, 12.858], [6.581, 10.098, 23.345], [1.333, 3.087, 23.362], [6.835, 8.288, 19.256], [1.334, 10.091, 23.35], [3.777, 6.584, 23.412], [1.595, 8.338, 19.267], [5.206, 3.087, 21.871], [9.021, 3.091, 23.408], [6.581, 3.094, 23.339], [-0.039, 10.092, 21.879], [9.022, 6.594, 23.402], [0.414, 5.027, 14.149], [8.196, 6.351, 15.99], [5.429, 10.032, 19.753], [2.026, 9.994, 15.44], [1.637, 1.318, 19.33], [9.485, 6.854, 17.748], [1.333, 6.594, 23.361], [3.777, 3.082, 23.406], [-0.037, 3.093, 21.888], [1.591, 4.867, 19.316], [2.721, 6.174, 15.285], [9.346, 4.842, 21.593], [4.243, 10.087, 18.105], [1.369, 8.339, 21.399], [0.218, 10.144, 19.747], [8.306, 1.383, 17.801], [0.245, 3.03, 19.654], [6.618, 8.341, 21.394], [9.344, 10.088, 17.998], [9.344, 8.343, 21.587], [8.04, 6.425, 19.175], [1.372, 4.844, 21.406], [7.876, 8.342, 22.976], [2.625, 1.334, 22.984], [6.909, 1.356, 19.315], [0.084, 3.085, 16.205], [6.619, 4.849, 21.39], [9.469, 2.992, 17.999], [3.776, 10.084, 23.409], [7.944, 10.088, 19.538], [9.022, 10.092, 23.402], [7.872, 1.342, 22.973], [6.616, 1.342, 21.387], [5.804, 3.963, 13.755], [5.527, 6.642, 19.701], [9.345, 1.345, 21.589], [4.09, 1.335, 21.587], [5.506, 8.507, 17.698], [2.12, 1.595, 12.772], [4.095, 4.838, 21.596], [2.625, 8.334, 22.984], [5.316, 5.951, 15.528], [6.91, 4.769, 19.319], [7.873, 4.842, 22.976], [1.451, 1.41, 15.946], [5.207, 10.088, 21.876], [2.728, 4.652, 17.488], [0.27, 6.778, 15.92], [8.21, 8.418, 17.738], [1.369, 1.347, 21.399], [4.093, 8.336, 21.594], [2.782, 10.116, 19.5], [6.583, 6.593, 23.355], [0.09, 4.979, 17.864], [-0.036, 6.592, 21.884], [5.212, 6.588, 21.881], [2.628, 4.835, 22.989], [1.162, 4.86, 16.071], [4.915, 3.333, 15.976], [0.4, 1.123, 17.687], [2.768, 3.069, 19.447], [0.119, 1.08, 14.332], [6.742, 4.593, 15.803], [5.567, 8.542, 12.699], [4.29, 3.023, 17.969], [4.226, 6.648, 17.586], [5.509, 4.81, 17.852], [5.479, 3.062, 19.708], [2.934, 8.455, 17.532], [1.709, 8.141, 14.898], [4.245, 6.211, 12.654], [9.162, 6.476, 14.176], [8.055, 3.1, 19.654], [1.369, 10.046, 11.281], [0.236, 8.474, 17.807], [7.364, 4.024, 12.399], [6.999, 6.337, 12.923], [3.994, 4.54, 14.617], [0.233, 6.67, 19.707], [2.728, 6.562, 19.306], [8.651, 1.843, 11.502], [0.853, 3.183, 13.146], [7.937, 4.187, 17.408], [8.263, 4.325, 14.346], [5.455, 1.262, 17.85]]}, "run_times": ["melt and quench of 2 cells with the learned potential PET-MAD, 64 runs (168 atoms): 3,961 to 6,236 s each on 4 vCPUs (AMD EPYC, Intel Xeon).", "r²SCAN relaxation, 126 runs (168 atoms): 419 to 7,261 s each on 16 vCPUs (AMD EPYC, Intel Xeon).", "HSE06 single point, 4 runs (168 atoms): 572 to 2,660 s each on 16 vCPUs (AMD EPYC, Intel Xeon).", "r²SCAN relaxation, with no result as it passed its time limit: 21,604 s on 16 vCPUs (AMD EPYC)."]}